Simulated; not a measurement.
{"formula": "BaPdUO6", "space_group": "P-31c", "property": "band gap", "method": {"name": "HSE06, without phonons or spin–orbit coupling, but for the values that name the coupling", "program": "dft", "known_error": "In our three tests on gaps that end in an empty f level, HSE06 without spin–orbit coupling lay 0 to 1.1 eV above the measured optical gap."}, "notes": ["If this gap lies between the filled and the empty d levels of Pd, excitations within that shell can absorb light far below it.", "The change that spin–orbit coupling makes to the gap is from HSE06 made self-consistent with it."], "structure": {"cell": {"a": 5.396, "c": 11.733}, "sites": [["Ba", "2b", 0, 0, 0], ["Pd", "2c", "1/3", "2/3", 0.25], ["U", "2d", "2/3", "1/3", 0.25], ["O", "12i", 0.0101, 0.3739, 0.1538]], "relaxed_in": "r²SCAN", "starting_structure": "a calculated one from the Alexandria database"}, "values": {"band_gap_eV": 2.97, "gap_type": "direct", "valence_top_at": "Γ", "conduction_bottom_at": "Γ", "least_direct_gap_eV": 2.97, "band_gap_with_spin_orbit_eV": 2.76, "least_direct_gap_with_spin_orbit_eV": 2.76}, "ground_state": {"method": "r²SCAN", "program": "dft", "energy_above_hull_meV_per_atom": 65, "band_gap_eV": 1.64, "band_gap_with_spin_orbit_eV": 1.35, "magnetic_order": "none"}, "run_times": {"this_property": ["HSE06 single point with band energies (18 atoms, 48 k-points, bands at 2 k-points): 76 s on 16 vCPUs (Intel Xeon).", "HSE06 single point (18 atoms, 18 k-points): 27 s on 16 vCPUs (Intel Xeon).", "HSE06+SOC single point (18 atoms, 18 k-points): 4.3 min on 16 vCPUs (Intel Xeon).", "Together these used 96 vCPU-minutes."]}}